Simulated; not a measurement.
{"formula": "PaHTeI", "space_group": "R3m", "property": "lattice thermal conductivity", "of": {"temperature_K": 600}, "method": {"name": "the phonons' Boltzmann equation with three-phonon, four-phonon and isotope scattering but none by electrons or spins, and wave-like tunnelling between branches, on forces from r²SCAN+rVV10", "program": "The DFT code, phono3py 4.13 and FourPhonon 1.3, with our own scripts for the force constants", "known_error": "In our tests near 300 K, some in PBEsol, crystals that were too anharmonic for this method or had imaginary modes came out at 0.3 to 4 times the measured value."}, "notes": ["The crystal is taken as perfectly ordered, and any mixing of its elements on one kind of site, as in a solid solution, would usually lower the conductivity, and greatly if their masses differ widely.", "The forces are those of the ferromagnetic state that was calculated, at 0 K. Heat that the spins carry is left out, and so is their scattering of phonons. That scattering would lower the lattice's part, above all where the spins are disordered. In r²SCAN+rVV10 the crystal has no gap, or one of under 0.1 eV. Heat that electrons carry, which is most of a good metal's, is left out, and so is their scattering of phonons. In our test, InAs, InSb and black phosphorus, whose calculated gaps are under 0.1 eV, came within 13% of their measured conductivities. Cu, TiC and θ-TaN came within 15% of the lattice's part in published calculations that have that scattering, but W was 4 times as high. Al was about 2 to 3.5 times as high as published even without it. TiN, HfN, TaC and NbC, which were checked for their high values, were 4 to 9 times as high as published lattice parts.", "The supercells' electrons are smeared by 0.2 eV, which weakens any anomaly that comes from the Fermi surface.", "Pa is taken as one isotope, and the defects that radioactive decay leaves in a real crystal, which lower its conductivity, are left out.", "Wavevectors q are in the reciprocal axes of the conventional cell.", "The vibrations are calculated without spin–orbit coupling, which can shift them with such heavy atoms.", "The remaining notes are on the crystal's structure and ground state.", "Few compounds of Pa have been made, so a missing competing phase is likelier than usual.", "A partly filled 5f shell has several states in r²SCAN, and a calculation can end in one that is up to 0.1 eV per atom above the lowest, with another gap and another ranking of the magnetic orders. In our tests, r²SCAN's volumes for metals with moments on uranium, plutonium or americium ran from 6% too small to 15% too large.", "The ground state's moments on protactinium are the spins alone, without the orbital moments that spin–orbit coupling brings. The real moments on protactinium, and their order, may be quite different, and in many such metals they vanish.", "DFT can miss strong correlation in the 5f bands of protactinium, so the real states at the Fermi level may be quite different.", "r²SCAN+rVV10 can give a metal moments that are too large, or that the real one lacks, and can choose the wrong order."], "caution": "Some of these results are doubtful; see the notes after them.", "values": {"conductivity_W_per_m_K": null}, "structure": {"cell": {"a": 4.052, "c": 22.584}, "sites": [["Pa", "3a", 0, 0, 0], ["H", "3a", 0, 0, 0.3286], ["Te", "3a", 0, 0, 0.7541], ["I", "3a", 0, 0, 0.5693]], "relaxed_in": "r²SCAN+rVV10", "starting_structure": "a calculated one from the Alexandria database"}, "ground_state": {"method": "r²SCAN+rVV10", "program": "dft", "energy_above_hull_meV_per_atom": 0, "magnetic_order": "ferromagnetic", "kind_of_order_is_decided_in_this_method": false}, "notes_on_the_results": {"notes": ["The conductivity isn't settled, since the calculation gives its phonons a mean width of 25.6% of their frequencies, counting none as over 100%, which is too wide for the method, whose limit is 8%. That width may be the method's error, since the crystal has stiff bonds, with phonons up to 958 cm⁻¹, and where such bonds swing, as in a molecular ion, this method can overstate four-phonon scattering. Without four-phonon scattering, whose calculated rates are unsure once they are so high, the mean width would be 4.3%. The fitted force constants give no imaginary phonon.", "Much of the heat would pass by tunnelling between modes, which this method overestimates in a crystal of weakly bound layers, chains or molecules. The solution itself came to 0.32 W/(m K), as a mean over directions. That and the figures below may be far off, and count as no values. In our tests, crystals that were too anharmonic mostly came out at 0.4 to 0.9 times their measured conductivities, but CuI at 4 times. The force constants were fitted to the forces in 150 randomly displaced supercells, without the long-range forces of Born charges, which need a gap.", "By direction, the solution came to 0.35 W/(m K) in the plane of a and b, and 0.25 along c. The lowest isn't settled, since much of it is tunnelling between modes, which this method overestimates across weakly bound layers or chains.", "The heat capacity is 1.42 MJ/(m³ K). In displacements as large as classical thermal motion's, the cubic forces are 28% of the harmonic ones. The strongest bonds set that figure, which says little of a loosely held atom. Over all the modes, most of which carry little heat, the phonons' widths are on average 25.6% of their frequencies, and would be 4.3% without four-phonon scattering. Four-phonon collisions make 45% of the scattering of those that carry the heat.", "Half of the heat is carried by phonons below 23 cm⁻¹, and nine tenths below 86, in a spectrum that reaches 958 and whose widest gap runs from 178 to 753. Half is carried by free paths of over 6.6 nm, in modes that hold 0.76% of the heat capacity. Half is carried by phonons that are faster than 1.6 km/s, and half by those that live longer than 4.3 ps. These medians follow whichever modes still carry the heat, so more scattering can raise them.", "By frequency, in steps of 20 cm⁻¹ from zero, the shares of the heat are 42, 35, 9, 2, 5 and 3%, with 4% above 120. By branch, counted from the lowest at each wavevector, the first 6 carry 48, 24, 17, 3, 3 and 1%, and the other 6 together 4%.", "These are the 8 modes with the largest shares of the heat on this mesh of 3,969 wavevectors, each with its number of equivalent wavevectors, its frequency, speed and lifetime, and their joint share: branch 3 at q = (0, 0, 1/3), ×2, 11 cm⁻¹, 2.2 km/s, 87 ps, 7.4%; branch 3 at q = (1/21, 0, 0), ×6, 15 cm⁻¹, 3.1 km/s, 5.4 ps, 2.2%; branch 2 at q = (1/21, 0, 0), ×6, 9 cm⁻¹, 2.0 km/s, 13 ps, 2.2%; branch 2 at q = (1/21, 0, 1/3), ×6, 11 cm⁻¹, 2.0 km/s, 13 ps, 2.0%; branch 2 at q = (0, 0, 1/3), ×2, 6 cm⁻¹, 1.1 km/s, 94 ps, 1.9%; branch 1 at q = (0, 0, 1/3), ×2, 6 cm⁻¹, 1.1 km/s, 94 ps, 1.9%; branch 1 at q = (1/21, 0, 1/3), ×6, 10 cm⁻¹, 1.7 km/s, 14 ps, 1.7%; branch 1 at q = (2/21, 1/21, 0), ×12, 16 cm⁻¹, 1.6 km/s, 11 ps, 1.6%. The modes nearest Γ also stand for the longer waves that the mesh misses, so their shares, and those of the lowest frequencies, depend on the mesh. The four-phonon rates are sampled at random, so the lifetime and share of a mode that is scattered mostly that way can be far off.", "It would be the same with one isotope of each element, and 1% higher by relaxation times. Tunnelling between modes gives 26% of it, or 0.08 W/(m K), which is left out of the shares of the heat above. Our own correction for the longest sound waves, which phono3py's mesh samples poorly, gives 8% of the conductivity. In grains of 100 nm, whose walls scatter every phonon, it is 0.28 W/(m K), or 88% as much. That includes 0.08 W/(m K) of tunnelling, which was calculated again with the walls' scattering added to the modes' widths. Of the heat in those grains, tunnelling aside, half is carried below 27 cm⁻¹ and nine tenths below 90, and the lowest three branches carry 87%. Tunnelling isn't calculated again for the mean value with one isotope of each element, but is held at 0.08 W/(m K). No value is given without four-phonon scattering, since it came out over three times as high or unphysical, as can happen where a mode has almost no three-phonon decay on the mesh.", "By the fitted force constants, the lowest optical mode at Γ is 83 cm⁻¹, moving the atoms mostly perpendicular to c, with 67% of its kinetic energy on I and 29% on Te; and the lowest mode of the waves that double the cell, at q = (0, 0, 3/2), is 16 cm⁻¹, moving the atoms mostly perpendicular to c, with 49% of its kinetic energy on Pa, 26% on Te and 25% on I. Under 40 cm⁻¹ the fit can be off by tens of cm⁻¹, and can hide a weak instability. A mode can be low because its atoms are heavy, so these shares needn't show which atom is held most loosely.", "At 600 K its phonons are strongly damped. Heat then also shifts their frequencies, which is left out, and can change the value by a third or more. The widths and the four-phonon share may be too high, and the conductivity too low, since the crystal has stiff bonds, with phonons up to 958 cm⁻¹, and where such bonds swing, as in a molecular ion, this method can overstate four-phonon scattering. Hydrogen's zero-point motion is large, and its effect on the force constants is left out. In our test, r²SCAN gave LiH 1.5 times its measured conductivity, and NaH 3 times a pressed pellet's.", "Its harmonic spectrum, by frozen waves, isn't settled, since shifts of the atoms by about 0.003 Å changed the energy or the moments by more than harmonic forces allow. So its stability isn't known, and the same may have spoilt the numbers here.", "The remaining notes are on the crystal's structure and ground state.", "The magnetic order is undecided, since the lowest states are too close to rank with confidence."]}, "run_times": {"this_property": ["Drawing of randomly displaced supercells: 1 s on 4 vCPUs (AMD EPYC).", "r²SCAN+rVV10 single point, 154 runs (spin-polarised): from 12 s (16 atoms, 36 k-points) to 6.5 min (32 atoms, 4×4×4 k-mesh) on 16 vCPUs, summing to 2.8 h.", "phono3py and FourPhonon, phonon Boltzmann transport with three-phonon scattering and randomly sampled four-phonon processes, after a fit of force constants to given forces (4 atoms, 3,969 three-phonon q-points): 4.2 min on 16 vCPUs (Intel Xeon).", "Together these used 45 vCPU-hours."]}}